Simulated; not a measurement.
{"formula": "ZrNbCr", "space_group": "Imma", "property": "orbital make-up of the electronic states", "method": {"name": "r²SCAN, with Löwdin's projections of the states", "program": "our DFT code", "known_error": "In our tests on 61 crystals, our DFT code and VASP agreed within 0.05 eV on a centre and 1 point on a share nine times in ten, but another choice of orbitals often changes a share by 10 to 60% of itself, and typically moves a centre by 0.1 eV, or by 0.3 for an early metal's d and 0.7 for a metal's p."}, "notes": ["Our DFT code projects the states on free atoms' orbitals, made orthogonal by Löwdin's method, and our own script averages over energy, so counts and shares are approximate.", "A shell's centre is the mean energy of the middle 80% of its filled states, over all its element's atoms, and its marks are the means around their 10% and 90% points. Its count includes its share of the bonds, so a formally empty shell has one too.", "Energies are from the Fermi level, and states are counted down to −17 eV. A shell may have gaps between its marks, so its centre is a mean and needn't be a level. Weight in a distant band can pull a mark far out, and the centre too.", "Densities of states are of both spins, and are converged to about 5%, except beside narrow peaks and in dips. Those at the Fermi level are averaged over about 0.1 eV, so beside a steep edge they take in its tail.", "The rest of the states lies in shells that aren't named, such as most elements' outer s, or in no orbital, as between the atoms. Most metals' empty p shells aren't projected on, so their neighbours' counts and shares take in part of that weight.", "The remaining notes are on the crystal's structure and ground state.", "r²SCAN puts the magnetic metals Cr, Fe and Co too low in energy beside many of their compounds, so one that has been made can seem unstable, most of all where that element is among its competing phases.", "r²SCAN can give a metal moments that are too large, or that the real one lacks, and can choose the wrong order.", "r²SCAN's large moments on Cr made several metals' volumes over 5% too large in our tests."], "structure": {"cell": {"a": 5.35, "b": 5.454, "c": 7.579}, "sites": [["Zr", "4e", 0, 0.25, 0.6223], ["Nb", "4a", 0, 0, 0], ["Cr", "4c", 0.25, 0.25, 0.25]], "relaxed_in": "r²SCAN", "starting_structure": "a calculated one from the Alexandria database"}, "values": {"filled_shells": {"Zr 4d": {"electrons_per_atom": 2.9, "centre_eV": -1.34, "lower_mark_eV": -3.1, "upper_mark_eV": -0.3}, "Nb 4d": {"electrons_per_atom": 4.4, "centre_eV": -1.67, "lower_mark_eV": -3.3, "upper_mark_eV": -0.4}, "Cr 3d": {"electrons_per_atom": 5.0, "centre_eV": -1.81, "lower_mark_eV": -3.0, "upper_mark_eV": -0.5}}, "states_at_the_fermi_level_per_eV_per_atom": 0.9, "mean_states_per_eV_per_atom_in_ranges_from_the_fermi_level": {"−1.5 to 0 eV": 1.4, "−0.3 to 0 eV": 1.18, "0 to 0.3 eV": 0.89, "0 to 1.5 eV": 0.87}, "shares_at_the_fermi_level_percent": {"Zr 4d": 35, "Nb 4d": 28, "Cr 3d": 23, "the rest": 14}, "states_at_the_fermi_level_per_eV_per_atom_of_its_element": {"Zr 4d": 0.94, "Nb 4d": 0.75, "Cr 3d": 0.62}}, "ground_state": {"method": "r²SCAN", "program": "our DFT code", "energy_above_hull_meV_per_atom": 92, "magnetic_order": "antiferromagnetic"}, "notes_on_the_results": {"notes": ["Within 1.5 eV of the Fermi level the density of states, per eV and atom and averaged over about 0.1 eV, is highest (1.74) at −0.40 eV. Within 1.5 eV of the Fermi level it is lowest (0.53) at +0.50 eV."]}, "run_times": {"this_property": ["Our DFT code, r²SCAN single point with density of states (12 atoms, 245 k-points, 1,296-point k-mesh for the density of states, spin-polarised): 53 s on 16 vCPUs (AMD EPYC)."]}}